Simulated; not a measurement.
{"formula": "BaNiNpO6", "space_group": "C2", "property": "relaxed structure and formation energy", "method": {"name": "r²SCAN+U (U = 2.4 eV on Ni and 1 eV on Np)", "program": "dft", "known_error": "On 18 oxides and halides of Np and Pu in our tests, each left out of the fit of its elements' energies, it missed measured formation enthalpies by 0.04 eV per atom on average, but, partly against estimated enthalpies, it put some halides 0.05 to 0.27 too low."}, "notes": ["A learned potential took the relaxation's first steps, and DFT finished it. No distortion of lower symmetry was looked for, except any that an order of spins or orbitals brings, so the crystal may be unstable against one.", "The values with spin–orbit coupling rest on a further run, with no atom moved and the spins started along c. All the others leave it out.", "The hull is built from a list of measured and predicted phases of these elements, in the same method. Most of those were relaxed by a learned potential and then loosely by DFT, which in a few left the potential's cell as it was.", "The energies of the metals with a U, and of O₂, F₂ and Cl₂, each have a shift that is fitted to measured formation enthalpies.", "A label such as O1 counts that element's sites, in the structure's order.", "The formation energy is relative to bcc Ba, Ni's fitted energy, Np's fitted energy and O₂'s fitted energy.", "Our list of phases has no other structure of this formula, so none was compared.", "Neptunium has no stable isotope, so this crystal is radioactive.", "Its gap is called direct or indirect in the zone of the magnetic cell, which is twice as large as the crystal's primitive cell and folds its bands.", "The formation energy isn't corrected for spin–orbit coupling.", "In our tests on oxides, the gap in r²SCAN with a U missed measured ones by 0.5 eV on average, and was about as often too wide as too narrow.", "With spin–orbit coupling a gap in r²SCAN+U is usually too narrow, so it needn't be nearer the real one than the gap without.", "r²SCAN+U can choose the wrong magnetic order, or give one to a crystal that really has none."], "caution": "Some of these results are doubtful; see the notes after them.", "structure": {"cell": {"a": 5.399, "b": 8.89, "c": 5.854, "beta": 92.12}, "sites": [["Ba", "2a", 0, 0, 0], ["Ni", "2b", 0, 0.6819, 0.5], ["Np", "2b", 0, 0.3463, 0.5], ["O", "4c", 0.1224, 0.5229, 0.6893], ["O", "4c", 0.176, 0.2051, 0.7033], ["O", "4c", 0.1772, 0.8253, 0.6783]], "relaxed_in": "r²SCAN+U (U = 2.4 eV on Ni and 1 eV on Np)", "before_relaxation": {"source": "a calculated one from the Alexandria database", "space_group": "C2", "cell": {"a": 5.467, "b": 9.022, "c": 5.874, "beta": 92.01}, "sites": [["Ba", "2a", 0, 0, 0], ["Ni", "2b", 0, 0.68, 0.5], ["Np", "2b", 0, 0.3447, 0.5], ["O", "4c", 0.1188, 0.5201, 0.6917], ["O", "4c", 0.1761, 0.2054, 0.7055], ["O", "4c", 0.1806, 0.8227, 0.6791]]}}, "values": {"formation_energy_eV_per_atom": -2.264, "energy_above_hull_meV_per_atom": 165, "band_gap_eV": 1.12, "gap_is_direct": false, "least_direct_gap_eV": 1.16, "density_g_per_cm3": 6.26, "volume_Å3_per_atom": 15.6, "magnetic_order": "antiferromagnetic", "kind_of_order_is_decided_in_this_method": true, "net_moment_μB_per_formula_unit": 0.0, "band_gap_with_spin_orbit_eV": 0.94, "dimensions_of_bonding": 3, "is_polar": true, "nearest_neighbours_Å": {"Ni–O": 1.89, "Np–O": 1.95, "Ba–O": 2.65}, "neighbours": {"Ba": "6 O (2 at 2.65, 2 at 2.69 and 2 at 2.71 Å) [BaO₆ octahedron, angles 78 to 108°; 2 more O at 3.57 Å]", "Ni": "6 O (2 at 1.89, 2 at 1.90 and 2 at 2.16 Å) [NiO₆ octahedron, uneven bonds, angles 81 to 97°]", "Np": "6 O (2 at 1.95, 2 at 2.02 and 2 at 2.07 Å) [NpO₆ octahedron, angles 78 to 100°]", "O1": "1 Ni at 1.90 Å, 1 Np at 2.02 Å and 1 Ba at 2.69 Å", "O2": "1 Np at 1.95 Å, 1 Ni at 2.16 Å and 1 Ba at 2.71 Å", "O3": "1 Ni at 1.89 Å, 1 Np at 2.07 Å and 1 Ba at 2.65 Å"}, "shortest_distances_of_other_pairs_Å": {"Ni–Np": 2.98}, "lowest_mixture_of_other_formulas": [{"formula": "BaNpO4", "space_group": "Pbcm", "share_of_atoms": 0.667, "formation_energy_eV_per_atom": -3.227, "structure_is_from": "the Materials Project"}, {"formula": "Ni7O8", "space_group": "Fm-3m", "share_of_atoms": 0.238, "formation_energy_eV_per_atom": -1.166, "structure_is_from": "our own calculations"}, {"formula": "O2", "share_of_atoms": 0.095}], "energy_above_that_mixture_meV_per_atom": 165}, "notes_on_the_results": {"notes": ["Through its 6 O, Ba shares corners with 6 Ni and 6 Np. Through its 6 O, Ni shares edges with 3 Np, and corners with 6 Ba. Through its 6 O, Np shares edges with 3 Ni, and corners with 6 Ba.", "Occupations of the d and f shells' natural orbitals, out of 1 for each spin, with U = 2.4 eV on Ni and 1 eV on Np: Ni, majority 1.00 × 2, 0.99 × 2, 0.61 and minority 1.00, 0.99 × 2, 0.37, 0.22; Np, majority 0.42 × 2, 0.36, 0.21, 0.20, 0.19, 0.04 and minority 0.42, 0.41, 0.35, 0.20 × 2, 0.18, 0.03.", "The electrons with a U may settle in several states, and this is the lowest that a search found in this cell."]}, "run_times": {"relaxation_and_ground_state": ["The learned potential PET-OMat, first guess at the structure, which DFT may not use (9 atoms): 7 s on 4 vCPUs (AMD EPYC).", "r²SCAN+U single point, 15 runs: from 33 s (9 atoms, 96 k-points, light settings) to 2.8 min (18 atoms, 48 k-points, spin-polarised, light settings) on 4 vCPUs (Intel Xeon), summing to 17 min.", "r²SCAN+U single point, 7 runs (spin-polarised): from 14 s (9 atoms, 60 k-points) to 3.1 min (18 atoms, 162 k-points) on 16 vCPUs, summing to 7.2 min.", "r²SCAN+U search for the lowest filling of the orbitals, 3 runs (spin-polarised, light settings): from 27 s (18 atoms, 12 k-points) to 94 s (9 atoms, 3×3×3 k-mesh) on 4 vCPUs (Intel Xeon), summing to 3.1 min.", "r²SCAN+U relaxation (9 atoms, 128 k-points, spin-polarised, 7 steps): 1.9 min on 16 vCPUs (Intel Xeon).", "r²SCAN+U single point with band energies, 4 runs (18 atoms, spin-polarised): from 32 s (24 k-points, bands at 16 k-points) to 2.8 min (162 k-points, bands at 46 k-points) on 16 vCPUs (Intel Xeon), summing to 7.6 min.", "r²SCAN+U+SOC single point with band energies, 2 runs (18 atoms, 24 k-points): 51 s (bands at 16 k-points) and 7.8 min (with a search for the band edges over many further k-points) on 16 vCPUs (AMD EPYC).", "Together these used 8.1 vCPU-hours."]}}